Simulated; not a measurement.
{"formula": "Ca2LaMg9", "space_group": "R-3m", "property": "relaxed structure and formation energy", "method": {"name": "r²SCAN", "program": "dft", "known_error": "On alloys and other crystals with few anions or none in our tests, it missed measured formation enthalpies by 0.05 eV per atom and volumes by 1.5% on average. Its competing phases and elements may have used any of our builds. Put on one zero, their energies agreed within 0.13 meV per atom in nine of ten, but about one magnetic run in fifty ended in another state."}, "notes": ["A learned potential took the relaxation's first steps, and DFT finished it. No distortion of lower symmetry was looked for, except any that an order of spins or orbitals brings, so the crystal may be unstable against one.", "The hull is built from a list of measured and predicted phases of these elements, in the same method. Most of those were relaxed by a learned potential and then loosely by DFT, which in a few left the potential's cell as it was.", "The states at the Fermi level are averaged over about 0.1 eV.", "A label such as Mg1 counts that element's sites, in the structure's order.", "The formation energy is relative to fcc Ca, double hcp La and hcp Mg.", "Our list of phases has no other structure of this formula, so none was compared."], "values": {"formation_energy_eV_per_atom": -0.103, "energy_above_hull_meV_per_atom": 22, "cohesive_energy_eV_per_atom": 2.06, "band_gap_eV": 0.0, "states_at_fermi_level_per_eV_per_atom": 0.65, "unenhanced_sommerfeld_coefficient_mJ_per_K2_per_mol_of_atoms": 1.52, "density_g_per_cm3": 2.22, "volume_Å3_per_atom": 27.23, "magnetic_order": "none", "dimensions_of_bonding": 3, "is_polar": false, "nearest_neighbours_Å": {"Mg–Mg": 3.05, "Ca–Mg": 3.55, "La–Mg": 3.55}, "neighbours": {"Ca": "12 Mg (6 at 3.55, 3 at 3.62 and 3 at 3.67 Å), 3 Ca at 3.83 Å and 1 La at 4.26 Å", "La": "18 Mg (6 at 3.55 and 12 at 3.95 Å) and 2 Ca at 4.26 Å", "Mg1": "6 Mg at 3.08 Å and 6 Ca at 3.62 Å [icosahedron]", "Mg2": "9 Mg (6 at 3.05 and 3 at 3.55 Å) and 3 La at 3.55 Å", "Mg3": "7 Mg (4 at 3.05, 1 at 3.08 and 2 at 3.10 Å), 3 Ca (2 at 3.55 and 1 at 3.67 Å) and 2 La at 3.95 Å [icosahedron]"}, "lowest_mixture_of_other_formulas": [{"formula": "CaMg2", "space_group": "P6_3/mmc", "share_of_atoms": 0.5, "formation_energy_eV_per_atom": -0.131, "structure_is_from": "the Materials Project"}, {"formula": "La2Mg17", "space_group": "P6_3/mmc", "share_of_atoms": 0.288, "formation_energy_eV_per_atom": -0.093, "structure_is_from": "the Materials Project"}, {"formula": "LaMg3", "space_group": "Fm-3m", "share_of_atoms": 0.212, "formation_energy_eV_per_atom": -0.152, "structure_is_from": "the Materials Project"}], "energy_above_that_mixture_meV_per_atom": 22}, "structure": {"cell": {"a": 6.152, "c": 29.914}, "sites": [["Ca", "6c", 0, 0, 0.1426], ["La", "3a", 0, 0, 0], ["Mg", "3b", 0, 0, 0.5], ["Mg", "6c", 0, 0, 0.3336], ["Mg", "18h", 0.1654, 0.8346, 0.2503]], "relaxed_in": "r²SCAN", "before_relaxation": {"source": "a calculated one from the Alexandria database", "space_group": "R-3m", "cell": {"a": 6.166, "c": 29.864}, "sites": [["Ca", "6c", 0, 0, 0.1426], ["La", "3a", 0, 0, 0], ["Mg", "3b", 0, 0, 0.5], ["Mg", "6c", 0, 0, 0.3336], ["Mg", "18h", 0.1652, 0.8348, 0.2503]]}}, "notes_on_the_results": {"notes": ["The relaxed crystal is itself among the listed phases, one from Alexandria.", "No moments survive from a start with parallel spins."]}, "run_times": {"relaxation_and_ground_state": ["The learned potential PET-MAD, first guess at the structure, which DFT may not use (12 atoms): 10 s on 4 vCPUs (Intel Xeon).", "r²SCAN single point, 4 runs (12 atoms): from 9 s (108 k-points, light settings) to 20 s (32 k-points, spin-polarised) on 4 vCPUs (AMD EPYC), summing to 61 s.", "r²SCAN relaxation, 2 runs (12 atoms): 8 s (108 k-points, 5 steps) and 14 s (256 k-points, 6 steps) on 16 vCPUs (AMD EPYC).", "r²SCAN single point with band energies (12 atoms, 196 k-points, bands at 98 k-points): 13 s on 16 vCPUs (AMD EPYC).", "Together these used 14 vCPU-minutes."]}}